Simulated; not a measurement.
{"formula": "BaZnGaF7", "space_group": "P2_1/c", "property": "point defect", "of": {"defect": "interstitial H"}, "method": {"name": "HSE06 supercell at one k-point, with the atoms held where r²SCAN left them after a search in PBEsol, and corrected for its size", "program": "VASP 6.6.1, with our DFT code for the band gap and the permittivities, and pydefect 0.10.1 for the correction", "known_error": "Hydrogen's levels were 0.09 eV from measured ones on average in eight semiconductors, though in wide gaps it came out deep where a shallow state is also seen."}, "notes": ["Charges from +1 to −1 were calculated, in a supercell of 80 atoms whose images lie 10.1 Å apart. There, at one mean-value k-point, away from Γ, VASP relaxed twelve defect structures with PBEsol, and then, with r²SCAN, the best at each charge that the defect held. A relaxation stops, often at its first step in the second functional, once it is predicted to gain under 4 meV more in the first or 8 meV in the second, and that gain is counted. One that runs out of steps may have up to 50 meV left. The size correction (after Kumagai and Oba) uses a static permittivity of 8.1 to 10.3 by axis.", "Only its likeliest places were calculated, so a lower one may have been missed. Only the nearest neighbours are listed, so longer bonds may be left out.", "The remaining notes are on the crystal's structure and ground state.", "The gap of a halide in r²SCAN is typically 25 to 35% too narrow, by our tests."], "caution": "Some of these results are doubtful; see the notes after them.", "values": {"host_band_gap_eV": 7.4, "stable_charges": [1, -1], "transition_levels": [{"charges": "+1/-1", "above_valence_band_eV": 5.65, "below_conduction_band_eV": 1.76}]}, "structure": {"cell": {"a": 5.381, "b": 10.792, "c": 9.053, "beta": 94.91}, "sites": [["Ba", "4e", 0.2221, 0.1682, 0.0406], ["Zn", "4e", 0.1825, 0.5631, 0.1145], ["Ga", "4e", 0.31, 0.6204, 0.7388], ["F", "4e", 0.0152, 0.5209, 0.7254], ["F", "4e", 0.1106, 0.7329, 0.2096], ["F", "4e", 0.1509, 0.095, 0.5018], ["F", "4e", 0.2886, 0.5919, 0.5304], ["F", "4e", 0.3327, 0.6511, 0.9431], ["F", "4e", 0.4007, 0.2112, 0.7798], ["F", "4e", 0.4997, 0.5294, 0.2376]], "relaxed_in": "r²SCAN", "starting_structure": "a measured one from the Crystallography Open Database"}, "ground_state": {"method": "r²SCAN", "program": "our DFT code", "energy_above_hull_meV_per_atom": 0, "magnetic_order": "none"}, "notes_on_the_results": {"notes": ["VASP then ran HSE06 on four of the defect's structures and on the perfect cell, with the atoms held. Those are the states that were stable in r²SCAN or might become so, and the hybrid hasn't tested any other charge. The valence-band top is the perfect cell's highest level, moved by r²SCAN's step from its k-point to the true top, and the gap of 7.4 eV is HSE06's by our DFT code.", "As the Fermi level rises through the gap, the defect's charge goes from +1 to −1. (+1/−1) lies 5.65 eV above the valence-band top and 1.76 eV below the conduction-band bottom. It takes more than one electron at once (negative U), and there the charge 0 lies 1.15 eV higher.", "Counting from the valence-band top, the study from r²SCAN's energies, in the same gap, has (+1/−1) at 5.55 eV.", "At a charge of +1, it has 2 F at 1.05 to 1.27 Å. At a charge of −1, it has 1 Ga at 1.52 Å, and one F atom has moved 0.9 Å away from it.", "HSE06 often makes so wide a gap too narrow, by a few tenths of an eV or, in the widest, by over 2 eV, so levels may lie further from one edge or both than is given, and one just inside the true gap may be missed."]}, "run_times": {"this_property": ["Our DFT code, r²SCAN single point (40 atoms, 24 k-points): 7 s on 16 vCPUs (AMD EPYC 9R45).", "Our DFT code, HSE06 single point with band energies (40 atoms, 12 k-points, bands at 1 k-point): 6.2 min on 16 vCPUs (Intel Xeon).", "Our DFT code, r²SCAN single point with band energies (40 atoms, 40 k-points, bands at 4 k-points): 14 s on 16 vCPUs (AMD EPYC).", "Our DFT code, r²SCAN DFPT Γ-point phonons, permittivity and Born charges with their ground state (40 atoms, 24 k-points, further k-points of its own for the field's response): 2.0 min on 16 vCPUs (AMD EPYC).", "pydefect, finite-size charge corrections, 19 runs: 2 to 3 s each on 4 vCPUs, summing to 41 s.", "Its runs, timed or not, include those on the perfect crystal, and the semilocal search for the defect's structures."]}}